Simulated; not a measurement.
{"defect": "interstitial O", "place": "0.2 Å into the amorphous Al₂O₃ from interface 2, amorphous ZrO₂ over amorphous Al₂O₃", "stack": "amorphous ZrO₂ on amorphous Al₂O₃", "series": ["interstitial O in a stack of amorphous ZrO₂ on amorphous Al₂O₃, by its depth at interface 2, amorphous ZrO₂ over amorphous Al₂O₃"], "model": "The clean cell has 250 atoms and is 11.0 × 11.0 Å in the plane. It repeats 12 Å of amorphous ZrO₂ and 11 Å of amorphous Al₂O₃, with no vacuum. The periodic stack has 12 Å of amorphous ZrO₂ and 11 Å of amorphous Al₂O₃, with two abrupt interfaces and no hydrogen. Both glasses were melted and quenched together, with walls to keep their cations from mixing, on the learned potential NEP89, and then annealed on the learned potential PET-MAD, while a restraint kept the layers from polarising along the normal. This one was chosen from 8 that r²SCAN relaxed, by their energies, gaps, built-in fields and odd coordinations. It was made with Hf, of which Zr then replaced all. r²SCAN aged it by keeping whichever of 294 local disturbances lowered it, and relaxed its atoms and its period at a fixed area. The glass rearranged a little on that replacement, with atoms moving by up to 1.3 Å. It is one model of many possible local structures.", "method": "Plane-wave PAW DFT in our DFT code, with waves that fade out about a cutoff of 510 eV and end at 561, the one k-point (¼, ¼, ¼) and 0.01 eV of Gaussian smearing. The meta-GGA r²SCAN and the screened hybrid HSE06 each relaxed all the atoms, at a fixed lattice. The learned potential PET-MAD, which knows no charge, relaxed 76 starts near this site and proposed 32 forms. Rough neutral single points, and then the relaxed states' orbitals, suggested which charges could be stable with the Fermi level between about 0.0 and 5.8 eV on HSE06's scale below. No charge past ±4 was tried, nor past ±2 in a cell that differs from the clean one only by an O atom or an added H. r²SCAN relaxed the likeliest forms, and some that were built by rule, with the charge +2, +1, 0, −1 or −2. In each charge that it held, it also relaxed any new form among the lowest two that another learned potential found from those forms and 32 or more distortions. That search had two rounds, whose starts and forms are counted together, repeats included. The second had more and other distortions, and handed up to twice as many forms to r²SCAN. HSE06 relaxed the lowest of them and further starts, with the charge 0, −1 or −2. Each charge's lowest state was then solved again, in every functional, with a free spin and a search for lower electronic states. A charge counts only if it stays at the defect. Its periodic images are removed by this study's own solution of Komsa and Pasquarello's model, with a Gaussian charge and a fitted dipole between layers of calculated permittivity, lined up at the far atoms. As a check, HSE06 relaxed each state again in a cell of twice the area, without that search. A layer's band edges are calculated apart, in the same functional on a k-mesh, and lined up by the potential at its inner atoms. They are the bulk material's, and lack a thin layer's confinement, though a monolayer's are those of the lone sheet. A crystal's have r²SCAN's shift from spin–orbit coupling, which nothing else has, and a glass's lie in the tails of its bands. No energy has vibrations or temperature.", "known_errors": "Against 10 measured levels of dangling bonds at Si and SiC under SiO₂, HSE06 was 0.58 eV off on average (28% of the gap). That failed our check, as it did no better between like cases than predicting no change. On Si its +1/0 levels were on average 0.31 eV too low (28%), and its 0/−1 levels 0.13 eV too high (12%). On SiC those of a C adatom over a second-layer C, which may not be the measured centre, were 2.01 eV too high (62%). Against 46 measured levels of main-group defects in bulk crystals, placed in the middle of such stacks' channels, HSE06 gave a value for 43, and was 0.13 eV off on average (7% of the gap). That missed our marks, but beat predicting no change between like cases. Against 24 measured levels of transition metals placed likewise, HSE06 was 0.18 eV off on average (13% of the gap). That passed our check. Against 9 measured levels in insulators, which are less surely assigned, HSE06 gave a value for 7, and was 0.54 eV off on average (8% of the insulator's calculated gap), mostly too low. That missed our marks, but beat predicting no change between like cases. Against 36 measured valence offsets at insulators, HSE06 was 0.73 eV off on average (36% of their size), mostly too low. That missed our marks, but beat predicting no change between like cases. HSE06's isotropic hyperfine couplings were a median of 22% from 9 measured ones. That missed our marks, but beat predicting no change between like cases. A 4×4 k-mesh moved r²SCAN's formation energies of seven defects by up to 0.03 eV (about 1%) in a stack on Si that is 12 Å wide, and a Si vacancy's by 0.18 eV (about 5%) in one of 11 Å. The search for forms had one round unless the method says two, and it can miss a lower one, above all in a glass. After one round, a harder search put some charge over 0.1 eV lower in r²SCAN in 18 of 70 random defects, by 0.55 eV on average (19% of those formation energies) and up to 1.3. After two, a third round did so in 8 of 50 others, by 0.47 eV on average (23% of those formation energies) and up to 1.0. A state with fewer than two unpaired electrons had our DFT code's light search for lower electronic states, and its standard one lowered none of 180 such states. In 139 defects, VASP's r²SCAN levels on the same structures differed by 0.02 eV on average (0.8% of the first layer's HSE06 gap).", "notes": ["In a cell of twice the area, charge −2 relaxed to other bonds, which is part of its change there.", "In HSE06 the valence band of amorphous Al₂O₃ reaches into the gap of amorphous ZrO₂, to 0.39 eV, so a level or a Fermi level under that lies in that band."], "conventions": "Edges, levels and orbitals count from each functional's own valence edge of amorphous ZrO₂, where that layer comes nearest to the defect. A formation energy has the Fermi level there, and exchanges atoms with O₂ molecules. Atoms keep their numbers in the clean stack. The near atoms' places count from the defect's centre, with z across the layers. Each is at its periodic image nearest that, so a bond may cross the cell's edge. An IAO charge is an atom's charge in our DFT code's intrinsic atomic orbitals. A distortion includes any shift of whole layers against each other, which so small a cell can exaggerate.", "band_edges_eV": {"HSE06": {"amorphous ZrO₂": {"valence": 0.0, "conduction": 5.06}, "amorphous Al₂O₃": {"valence": 0.39, "conduction": 5.83}}, "HISS": {"amorphous ZrO₂": {"valence": 0.0, "conduction": 5.85}, "amorphous Al₂O₃": {"valence": 0.31, "conduction": 6.82}}, "TASK": {"amorphous ZrO₂": {"valence": 0.0, "conduction": 4.67}, "amorphous Al₂O₃": {"valence": 0.49, "conduction": 6.61}}, "r²SCAN": {"amorphous ZrO₂": {"valence": 0.0, "conduction": 3.99}, "amorphous Al₂O₃": {"valence": 0.53, "conduction": 4.91}}}, "lowest held charges as the Fermi level rises through the gap of amorphous ZrO₂": {"HSE06": ["0", "−2"], "HISS": ["0", "−2"], "TASK": ["0", "−2"], "r²SCAN": ["0", "−2"]}, "charge_transition_levels": [{"charges": "0/−1", "eV": {"HSE06": 2.43, "HISS": 3.02, "TASK": 1.47, "r²SCAN": 1.44}, "against amorphous ZrO₂": {"in the gap": ["HSE06", "HISS", "TASK", "r²SCAN"]}, "in_HSE06": {"both_charges_can_be_the_lowest": false, "mass_weighted_distortion_angstrom_root_u": 4.9, "note": "The two charges differ in their bonds, so the distortion and any relaxation energy include that rebonding, which may have a barrier.", "from the edges of amorphous ZrO₂, eV": {"over_valence": 2.43, "under_conduction": 2.64}, "from the edges of amorphous Al₂O₃, eV": {"over_valence": 2.04, "under_conduction": 3.4}, "eV in a cell of twice the area": 2.49}}, {"charges": "0/−2", "eV": {"HSE06": 2.09, "HISS": 2.61, "TASK": 1.26, "r²SCAN": 1.29}, "against amorphous ZrO₂": {"in the gap": ["HSE06", "HISS", "TASK", "r²SCAN"]}, "in_HSE06": {"both_charges_can_be_the_lowest": true, "mass_weighted_distortion_angstrom_root_u": 10.8, "note": "The two charges differ in their bonds, so the distortion and any relaxation energy include that rebonding, which may have a barrier.", "from the edges of amorphous ZrO₂, eV": {"over_valence": 2.09, "under_conduction": 2.97}, "from the edges of amorphous Al₂O₃, eV": {"over_valence": 1.7, "under_conduction": 3.74}, "eV in a cell of twice the area": 2.01}}, {"charges": "−1/−2", "eV": {"HSE06": 1.76, "HISS": 2.19, "TASK": 1.05, "r²SCAN": 1.15}, "against amorphous ZrO₂": {"in the gap": ["HSE06", "HISS", "TASK", "r²SCAN"]}, "in_HSE06": {"both_charges_can_be_the_lowest": false, "mass_weighted_distortion_angstrom_root_u": 9.5, "note": "The two charges differ in their bonds, so the distortion and any relaxation energy include that rebonding, which may have a barrier.", "from the edges of amorphous ZrO₂, eV": {"over_valence": 1.76, "under_conduction": 3.3}, "from the edges of amorphous Al₂O₃, eV": {"over_valence": 1.37, "under_conduction": 4.07}, "at the fixed atoms of charge −1": {"vertical_level_eV": 3.79, "relaxation_energy_eV": 2.03}, "at the fixed atoms of charge −2": {"vertical_level_eV": 0.11, "relaxation_energy_eV": 1.65}, "eV in a cell of twice the area": 1.54}}], "U = E(q+1) + E(q−1) − 2E(q), in eV, by q": {"−1": {"HSE06": -0.67, "HISS": -0.83, "TASK": -0.43, "r²SCAN": -0.28}}, "charge_states": [{"charge": "0", "formation_energy_eV": {"HSE06": 0.74, "HISS": 0.7, "r²SCAN": 0.61}, "in_HSE06": {"net_spin_moment_mu_B": 0, "atoms": [{"atom": "O251", "bonds_angstrom": {"O113": 1.443, "Al122": 2.032, "Zr18": 2.198, "Zr34": 2.755}, "bond_angles_degrees": [73.6, 90.1, 97.0, 116.7, 117.4, 125.2], "iao_charge": -0.42}, {"atom": "Zr28", "bonds_angstrom": {"O222": 1.98, "O57": 2.008, "O58": 2.051, "O89": 2.065, "O79": 2.097, "O90": 2.528}, "iao_charge": 1.6, "iao_charge_in_the_clean_stack": 1.62}, {"atom": "O184", "bonds_angstrom": {"Zr37": 2.039, "Zr36": 2.106, "Zr3": 2.143}, "bond_angles_degrees": [93.6, 109.1, 134.7], "iao_charge": -0.76, "iao_charge_in_the_clean_stack": -0.79}, {"atom": "Zr36", "bonds_angstrom": {"O47": 2.037, "O51": 2.059, "O89": 2.07, "O184": 2.106, "O175": 2.114, "O75": 2.285}, "iao_charge": 1.61, "iao_charge_in_the_clean_stack": 1.62}, {"atom": "O237", "bonds_angstrom": {"Zr29": 2.14, "Zr14": 2.256, "Zr9": 2.282}, "bond_angles_degrees": [98.5, 102.5, 137.4], "iao_charge": -0.89, "iao_charge_in_the_clean_stack": -0.89}, {"atom": "Zr38", "bonds_angstrom": {"O202": 2.006, "O214": 2.047, "O219": 2.079, "O86": 2.142, "O189": 2.241, "O120": 2.318}, "iao_charge": 1.65, "iao_charge_in_the_clean_stack": 1.65}, {"atom": "O46", "bonds_angstrom": {"Zr18": 2.059, "Zr3": 2.067, "Zr25": 2.129}, "bond_angles_degrees": [100.8, 109.1, 149.7], "iao_charge": -0.77, "iao_charge_in_the_clean_stack": -0.79}, {"atom": "O86", "bonds_angstrom": {"Zr25": 2.095, "Zr38": 2.142, "Zr3": 2.31, "Zr37": 2.523}, "bond_angles_degrees": [89.6, 94.3, 96.2, 97.7, 111.1, 150.4], "iao_charge": -0.81, "iao_charge_in_the_clean_stack": -0.86}], "new_bonds_angstrom": {"Zr9–O237": 2.28, "Zr18–O251": 2.2, "Zr34–O251": 2.76, "O113–O251": 1.44, "O115–Al168": 2.15, "Al122–O251": 2.03}, "broken_bonds_angstrom": {"Zr28–O184": 2.98, "Zr36–O237": 3.05, "Zr38–O46": 3.03, "O86–Al161": 2.81}, "largest_move_of_a_host_atom_angstrom": {"within 5 Å": 0.47, "beyond": 0.64}, "included_correction_for_periodic_images_eV": 0.0, "near_atoms_angstrom": {"O251": [0.0, 0.0, 0.0], "O113": [0.53, -1.11, 0.76], "Al122": [0.85, 0.35, -1.81], "Zr18": [1.64, 0.8, 1.22], "O68": [-0.7, 1.17, -2.01], "O204": [2.14, 1.03, -0.8], "O193": [-0.02, 1.65, 2.13], "O236": [-2.01, -0.57, 1.7], "O71": [1.0, -1.39, -2.09], "Zr34": [-1.78, 1.67, 1.28], "O173": [-1.94, -1.35, -1.5], "Al121": [1.39, -2.59, 0.0], "Al161": [-2.72, -1.18, 0.15], "O189": [-3.1, 0.62, -0.31], "O230": [-1.17, 2.99, -0.17], "Al135": [-2.39, 0.68, -2.05], "Al129": [-0.57, -2.24, -2.28], "O46": [3.4, -0.27, 1.29], "Zr37": [-3.34, -0.41, 3.49], "O79": [-2.39, -2.21, 3.63], "O120": [4.8, -0.18, -0.99], "O214": [-3.93, 2.9, 0.69], "Zr25": [4.69, -1.72, 0.43], "Zr38": [-5.1, 1.23, 0.48], "Zr3": [4.3, 0.02, 3.12], "O86": [-5.04, -0.58, 1.63], "O202": [4.8, 2.67, -0.38], "O75": [3.1, -1.28, 4.48], "O219": [5.25, 1.73, 2.39], "O184": [-5.16, -1.09, 4.12], "O175": [4.55, 0.8, 5.07], "O57": [-1.79, -4.48, 4.95], "Zr28": [-3.53, -3.47, 4.86], "O222": [-4.66, -3.96, 3.3], "O90": [-2.1, -2.45, 6.67], "Zr36": [4.82, -1.1, 5.96], "Zr9": [1.55, 1.29, 7.83], "O89": [-4.6, -2.4, 6.26], "O51": [3.95, -2.84, 6.65], "O237": [2.64, -0.7, 8.06], "Zr14": [2.18, -2.88, 7.76], "O58": [-4.52, -4.95, 5.87], "O47": [-5.25, -0.23, 7.55], "Zr29": [3.08, -0.74, 10.15]}}, "change of HSE06's formation energy in a cell of twice the area, eV": 0.01, "higher_forms_without_the_electronic_search": {"r²SCAN": [{"eV_higher": 0.76, "net_spin_moment_mu_B": 0, "new_bonds_angstrom": {"Zr18–O251": 2.67, "Zr34–O251": 2.4, "O68–O251": 1.52, "Al122–O251": 1.97}}, {"eV_higher": 0.84, "net_spin_moment_mu_B": 0, "new_bonds_angstrom": {"Al142–O251": 1.82, "Al143–O251": 1.88, "O239–O251": 1.51}, "broken_bonds_angstrom": {"Al142–O239": 2.84}}, {"eV_higher": 1.14, "net_spin_moment_mu_B": 0, "new_bonds_angstrom": {"Zr30–O251": 2.15, "O120–Al170": 2.03, "Al143–O251": 2.28, "O177–O251": 1.49}}]}}, {"charge": "−1", "formation_energy_eV": {"HSE06": 3.16, "HISS": 3.73, "r²SCAN": 2.05}, "in_HSE06": {"net_spin_moment_mu_B": 1, "atoms": [{"atom": "O251", "bonds_angstrom": {"Al122": 2.01, "Zr18": 2.151, "Zr34": 2.259}, "bond_angles_degrees": [96.5, 98.9, 144.2], "iao_charge": -0.58}, {"atom": "O113", "bonds_angstrom": {"Al121": 1.794, "Zr18": 2.162, "Zr11": 2.366}, "bond_angles_degrees": [93.7, 124.8, 135.9], "iao_charge": -0.72, "iao_charge_in_the_clean_stack": -0.84}, {"atom": "Zr3", "bonds_angstrom": {"O46": 2.048, "O219": 2.078, "O175": 2.13, "O184": 2.159, "O207": 2.26, "O75": 2.26, "O86": 2.308}, "iao_charge": 1.58, "iao_charge_in_the_clean_stack": 1.58}, {"atom": "O199", "bonds_angstrom": {"Zr35": 2.063, "Zr20": 2.181, "Zr25": 2.218}, "bond_angles_degrees": [101.0, 105.7, 145.3], "iao_charge": -0.81, "iao_charge_in_the_clean_stack": -0.86}, {"atom": "Zr7", "bonds_angstrom": {"O249": 2.053, "O84": 2.072, "O207": 2.093, "O193": 2.133, "O102": 2.136, "O114": 2.273, "O52": 2.392}, "iao_charge": 1.55, "iao_charge_in_the_clean_stack": 1.57}, {"atom": "O109", "bonds_angstrom": {"Zr30": 2.01, "Zr18": 2.085, "Al170": 2.11}, "bond_angles_degrees": [94.7, 95.8, 136.0], "iao_charge": -0.81, "iao_charge_in_the_clean_stack": -0.8}, {"atom": "Zr28", "bonds_angstrom": {"O222": 1.974, "O57": 2.003, "O58": 2.069, "O89": 2.071, "O79": 2.09, "O90": 2.527}, "iao_charge": 1.6, "iao_charge_in_the_clean_stack": 1.62}, {"atom": "O184", "bonds_angstrom": {"Zr37": 2.049, "Zr36": 2.085, "Zr3": 2.159}, "bond_angles_degrees": [94.0, 108.8, 135.4], "iao_charge": -0.76, "iao_charge_in_the_clean_stack": -0.79}], "new_bonds_angstrom": {"Zr9–O237": 2.26, "Zr18–O251": 2.15, "Zr34–O251": 2.26, "O109–Al170": 2.11, "O115–Al168": 2.13, "Al122–O251": 2.01}, "broken_bonds_angstrom": {"Zr3–O199": 2.86, "Zr7–O109": 3.08, "Zr28–O184": 3.01, "Zr36–O237": 3.09, "Zr38–O46": 3.07, "O86–Al161": 2.85}, "largest_move_of_a_host_atom_angstrom": {"within 5 Å": 0.6, "beyond": 0.67}, "hirshfeld_spins": {"O251": 0.54, "O113": 0.36}, "hyperfine_couplings_MHz": [{"atom": "O251", "isotope": "O-17", "isotropic": -76.7, "principal_values": [-265.9, 17.4, 18.3]}, {"atom": "O113", "isotope": "O-17", "isotropic": -91.8, "principal_values": [-223.4, -26.7, -25.4]}, {"atom": "O61", "isotope": "O-17", "isotropic": -8.3, "principal_values": [-24.8, -0.1, 0.1]}, {"atom": "O68", "isotope": "O-17", "isotropic": -5.3, "principal_values": [-17.0, 0.6, 0.6]}], "localised_orbitals": [{"eV": 3.42, "spin": "down", "filling": 0.0, "share_on_the_near_atoms": 0.91, "largest_shares": {"O251": 0.48, "O113": 0.33}}], "included_correction_for_periodic_images_eV": 0.02, "near_atoms_angstrom": {"O251": [-0.19, 0.46, -0.04], "O113": [0.63, -1.23, 0.91], "Al122": [0.77, 0.41, -1.81], "Zr18": [1.56, 0.7, 1.18], "O204": [2.13, 0.95, -0.83], "Zr34": [-1.66, 1.63, 1.21], "O71": [0.93, -1.32, -2.13], "O68": [-0.75, 1.22, -2.25], "O236": [-1.99, -0.58, 1.69], "O193": [0.05, 1.73, 2.19], "O173": [-1.95, -1.35, -1.51], "Al161": [-2.7, -1.18, 0.13], "Al121": [1.4, -2.64, 0.12], "O189": [-3.11, 0.61, -0.34], "O230": [-1.17, 2.99, -0.23], "Al129": [-0.57, -2.23, -2.28], "Al135": [-2.43, 0.73, -2.07], "Zr11": [-0.9, -2.57, 2.14], "O46": [3.4, -0.29, 1.3], "O109": [2.46, 2.58, 1.14], "O207": [2.17, 0.79, 3.3], "Al170": [3.12, 2.41, -0.86], "Zr7": [1.08, 2.47, 3.9], "Zr37": [-3.33, -0.41, 3.46], "O79": [-2.37, -2.21, 3.6], "O249": [-0.3, 1.19, 4.71], "Zr30": [1.83, 4.48, 0.99], "Zr25": [4.69, -1.72, 0.44], "Zr20": [2.1, -2.95, 3.5], "O102": [0.76, 4.26, 2.77], "O199": [3.88, -2.66, 2.28], "Zr3": [4.3, 0.05, 3.1], "O86": [-5.03, -0.57, 1.64], "O75": [3.11, -1.29, 4.49], "O219": [5.28, 1.74, 2.4], "O84": [2.83, 3.48, 4.37], "O52": [2.08, 1.47, 5.83], "O114": [0.26, 4.08, 5.28], "O184": [-5.16, -1.08, 4.1], "O175": [4.55, 0.79, 5.08], "Zr28": [-3.49, -3.47, 4.83], "O57": [-1.77, -4.5, 4.94], "O222": [-4.64, -3.97, 3.3], "Zr35": [4.75, -4.53, 2.39], "O90": [-2.07, -2.46, 6.66], "Zr36": [4.83, -1.12, 5.93], "O89": [-4.58, -2.42, 6.24], "O58": [-4.47, -4.96, 5.87]}}, "change of HSE06's formation energy in a cell of twice the area, eV": 0.08, "higher_forms_without_the_electronic_search": {"r²SCAN": [{"eV_higher": 0.03, "net_spin_moment_mu_B": 1, "new_bonds_angstrom": {"Zr9–O237": 2.28, "Zr18–O251": 2.16, "Zr34–O251": 2.29, "Al122–O251": 1.97}, "broken_bonds_angstrom": {"Zr36–O237": 3.05, "Zr38–O46": 2.95, "O86–Al161": 2.79}}, {"eV_higher": 0.97, "net_spin_moment_mu_B": 1, "new_bonds_angstrom": {"Zr30–O251": 2.23, "O109–Al170": 1.94, "O115–Al168": 2.11, "Al142–O251": 1.87, "Al167–O177": 2.04, "Al170–O251": 2.01}, "broken_bonds_angstrom": {"Zr7–O109": 3.22}}]}}, {"charge": "−2", "formation_energy_eV": {"HSE06": 4.92, "HISS": 5.91, "r²SCAN": 3.2}, "in_HSE06": {"net_spin_moment_mu_B": 0, "atoms": [{"atom": "O251", "bonds_angstrom": {"Al122": 1.928, "Zr18": 2.06, "Zr34": 2.086}, "bond_angles_degrees": [98.3, 102.8, 140.9], "iao_charge": -0.79}, {"atom": "Zr7", "bonds_angstrom": {"O249": 2.058, "O84": 2.079, "O193": 2.095, "O207": 2.139, "O102": 2.154, "O114": 2.288, "O52": 2.305}, "iao_charge": 1.55, "iao_charge_in_the_clean_stack": 1.57}, {"atom": "O109", "bonds_angstrom": {"Zr30": 1.993, "Al170": 2.1, "Zr18": 2.119}, "bond_angles_degrees": [91.8, 97.0, 132.6], "iao_charge": -0.82, "iao_charge_in_the_clean_stack": -0.8}, {"atom": "Zr11", "bonds_angstrom": {"O79": 2.049, "O105": 2.061, "O49": 2.072, "O236": 2.215, "O61": 2.22, "O92": 2.293}, "iao_charge": 1.74, "iao_charge_in_the_clean_stack": 1.76}, {"atom": "O113", "bonds_angstrom": {"Al121": 1.739, "Zr18": 1.996, "Zr20": 2.595}, "bond_angles_degrees": [90.2, 128.5, 140.3], "iao_charge": -0.88, "iao_charge_in_the_clean_stack": -0.84}, {"atom": "Zr20", "bonds_angstrom": {"O61": 1.998, "O92": 2.103, "O229": 2.152, "O199": 2.16, "O75": 2.262, "O43": 2.296, "O113": 2.595}, "iao_charge": 1.62, "iao_charge_in_the_clean_stack": 1.6}, {"atom": "O194", "bonds_angstrom": {"Zr5": 2.062, "Zr6": 2.077, "Zr14": 2.11}, "bond_angles_degrees": [93.9, 128.9, 132.9], "iao_charge": -0.77, "iao_charge_in_the_clean_stack": -0.8}, {"atom": "Zr28", "bonds_angstrom": {"O222": 1.975, "O57": 2.005, "O89": 2.061, "O58": 2.065, "O79": 2.071, "O90": 2.471}, "iao_charge": 1.59, "iao_charge_in_the_clean_stack": 1.62}], "new_bonds_angstrom": {"Zr9–O237": 2.27, "Zr18–O251": 2.06, "Zr20–O113": 2.6, "Zr34–O251": 2.09, "O109–Al170": 2.1, "O115–Al168": 2.1, "Al122–O251": 1.93}, "broken_bonds_angstrom": {"Zr7–O109": 3.16, "Zr11–O113": 3.37, "Zr20–O194": 3.04, "Zr28–O184": 3.04, "Zr34–O214": 2.89, "Zr36–O237": 3.06}, "largest_move_of_a_host_atom_angstrom": {"within 5 Å": 1.17, "beyond": 0.68}, "localised_orbitals": [{"eV": 0.42, "spin": "both", "filling": 1.0, "share_on_the_near_atoms": 0.64, "largest_shares": {"O251": 0.27, "O113": 0.14, "O68": 0.11, "O174": 0.09}}], "included_correction_for_periodic_images_eV": 0.15, "near_atoms_angstrom": {"O251": [-0.03, 0.46, 0.04], "Al122": [0.77, 0.43, -1.71], "Zr18": [1.7, 0.73, 1.14], "Zr34": [-1.46, 1.49, 1.16], "O113": [1.81, -1.26, 1.17], "O236": [-1.86, -0.68, 1.65], "O204": [2.23, 0.98, -0.86], "O71": [0.91, -1.3, -2.1], "O68": [-0.76, 1.18, -2.24], "O193": [0.2, 1.78, 2.19], "O173": [-2.04, -1.36, -1.45], "Al121": [1.51, -2.63, 0.14], "Al129": [-0.62, -2.18, -2.19], "O230": [-1.2, 2.96, -0.25], "Al161": [-3.0, -1.18, 0.27], "O189": [-3.16, 0.61, -0.34], "Al135": [-2.44, 0.68, -2.04], "Zr11": [-1.08, -2.7, 2.15], "O109": [2.58, 2.66, 1.14], "O92": [0.37, -1.63, 3.56], "O49": [-2.58, -2.94, 0.73], "O61": [0.94, -3.48, 1.69], "O207": [2.26, 0.8, 3.29], "Al170": [3.16, 2.46, -0.87], "Zr20": [2.06, -2.84, 3.22], "Zr7": [1.11, 2.49, 3.93], "O249": [-0.3, 1.2, 4.69], "O79": [-2.42, -2.21, 3.62], "Zr30": [1.82, 4.49, 1.0], "O199": [3.95, -2.52, 2.23], "Zr5": [1.14, -0.4, 5.05], "O102": [0.81, 4.32, 2.83], "O105": [-1.43, -4.73, 2.2], "O75": [3.07, -1.28, 4.51], "O43": [0.69, -4.29, 4.36], "O84": [2.85, 3.54, 4.37], "O52": [2.04, 1.51, 5.8], "O194": [1.15, -2.2, 6.05], "O229": [3.21, -4.58, 3.71], "O114": [0.27, 4.12, 5.3], "O57": [-1.78, -4.49, 4.93], "Zr28": [-3.5, -3.45, 4.88], "O222": [-4.67, -3.97, 3.38], "Zr6": [-0.37, -3.61, 6.2], "O90": [-2.11, -2.47, 6.67], "O89": [-4.61, -2.41, 6.26], "Zr14": [2.16, -2.89, 7.77], "O58": [-4.45, -4.96, 5.92]}}, "change of HSE06's formation energy in a cell of twice the area, eV": -0.15, "higher_forms_without_the_electronic_search": {"r²SCAN": [{"eV_higher": 0.07, "net_spin_moment_mu_B": 0, "new_bonds_angstrom": {"Zr9–O237": 2.27, "Zr18–O251": 2.07, "Zr34–O251": 2.11, "O115–Al168": 2.15, "Al122–O251": 1.89}, "broken_bonds_angstrom": {"Zr36–O237": 3.09, "O86–Al161": 2.74}}]}}], "to_add_to_HSE06's_formation_energies_eV": {"with O from amorphous Al₂O₃ that is in equilibrium with the element Al": 5.0}, "charges_tried_and_not_held": {"r²SCAN": {"+2": "a hole lay in the stack's own filled states, wholly or in part"}}, "agreement_of_the_functionals": {"formation_energies_of_one_sign": "3 of 3"}, "run_times": ["r²SCAN relaxation in our DFT code, 26 runs (250 to 251 atoms): 46 to 1,230 s each on 16 vCPUs (AMD EPYC, Intel Xeon, Intel Xeon 6975P-C).", "search of the defect's forms with the learned potential PET-MAD, 2 runs (251 atoms): 431 to 576 s each on 16 vCPUs (Intel Xeon).", "r²SCAN single point with a search for lower states in our DFT code, 5 runs (250 to 251 atoms): 138 to 522 s each on 16 vCPUs (AMD EPYC, Intel Xeon, Intel Xeon 6975P-C).", "r²SCAN rough single points on the proposed forms in our DFT code, 5 runs (251 atoms): 93 to 342 s each on 16 vCPUs (AMD EPYC, Intel Xeon).", "relaxations with a learned potential, and not DFT, 6 runs (251 atoms): 9 to 23 s each on one shared H100.", "HSE06 relaxation in our DFT code, 4 runs (250 to 251 atoms): 357 to 1,538 s each on 16 vCPUs (AMD EPYC, Intel Xeon, Intel Xeon 6975P-C).", "HSE06 single point with a search for lower states in our DFT code (250 atoms): 613 s on 32 vCPUs (AMD EPYC).", "HSE06 single point with a search for lower states in our DFT code, 5 runs (251 atoms): 36 to 89 s each on one H100.", "HISS single point with a search for lower states in our DFT code, 3 runs (251 atoms): 55 to 56 s each on one H100.", "HISS single point with a search for lower states in our DFT code (250 atoms): 638 s on 32 vCPUs (AMD EPYC).", "TASK single point with a search for lower states in our DFT code, 3 runs (251 atoms): 13 s each on one H100.", "TASK single point with a search for lower states in our DFT code (250 atoms): 159 s on 16 vCPUs (AMD EPYC).", "r²SCAN relaxation in our DFT code (250 atoms): 15 s on one H100.", "HSE06 relaxation in our DFT code, 4 runs (500 to 501 atoms): 23 to 104 s each on one H100."]}